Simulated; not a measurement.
{"formula": "KBaLaBr6", "space_group": "P-31c", "property": "spin–orbit splittings at the band edges", "method": {"name": "r²SCAN with spin–orbit coupling", "program": "dft", "known_error": "In our tests on 11 semiconductors with no atom heavier than tellurium, r²SCAN's split-off energies were typically 5% under the measured ones (in Carrier and Wei, arXiv:cond-mat/0403409), while its gaps are usually too narrow, and its spin splittings have had only one test against measurement (Sakano et al., arXiv:1205.3005)."}, "notes": ["The bands, and so the gap, were made self-consistent with spin–orbit coupling, with no atom moved.", "The crystal has an inversion, which with time reversal keeps every level twofold, so no band's spins are split.", "The remaining notes are on the crystal's structure and ground state.", "The gap of a halide in r²SCAN+rVV10 is typically 25 to 35% too narrow, by our tests."], "values": {"r²SCAN_gap_without_the_coupling_eV": 4.39, "r²SCAN_gap_with_the_coupling_eV": 4.24, "valence_top_at": "Γ", "conduction_bottom_at": "M", "valence_spin_splitting_meV": 0, "valence_spin_splitting_coefficient_α_eV_Å": 0, "conduction_spin_splitting_meV": 0, "conduction_spin_splitting_coefficient_α_eV_Å": 0}, "structure": {"cell": {"a": 7.941, "c": 13.201}, "sites": [["K", "2c", "1/3", "2/3", 0.25], ["Ba", "2b", 0, 0, 0], ["La", "2d", "2/3", "1/3", 0.25], ["Br", "12i", 0.0273, 0.3609, 0.6243]], "relaxed_in": "r²SCAN+rVV10", "starting_structure": "a calculated one from the Alexandria database"}, "ground_state": {"method": "r²SCAN+rVV10", "program": "dft", "energy_above_hull_meV_per_atom": 108, "magnetic_order": "none"}, "notes_on_the_results": {"notes": ["Without the coupling, neither edge is a threefold level that lies clear of the other bands, so no split-off energy is given."]}, "run_times": {"this_property": ["r²SCAN single point, 2 runs (18 atoms): 15 s (18 k-points) and 29 s (75 k-points) on 4 vCPUs (Intel Xeon).", "r²SCAN single point with band energies, 2 runs (18 atoms, 18 k-points): 15 s (bands at 19 k-points) and 17 s (bands at 33 k-points) on 16 vCPUs (Intel Xeon).", "r²SCAN+SOC single point with band energies (18 atoms, 18 k-points, with a search for the band edges over many further k-points): 20 s on 16 vCPUs (Intel Xeon).", "Together these used 17 vCPU-minutes."]}}